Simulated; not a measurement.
{"formula": "CdO", "space_group": "P6_3mc", "property": "refractive index and optical absorption", "method": {"name": "r²SCAN by independent particles, moved to HSE06's gap, without excitons, local fields, phonons or spin–orbit coupling", "program": "dft", "known_error": "In our tests on 54 crystals with direct gaps over 1.2 eV, it missed the refractive index measured below the gap by 3% on average, while Abbe numbers were about a quarter too high, and absorption near the edge was often only half the measured."}, "notes": ["The onsets share the error of HSE06's gap. In our tests on 31 oxides and halides of Zn, Cd, Ga, In, Ge, Sn or Sb, HSE06's gap was nearly always narrower than the measured one, by 0.55 eV on average.", "The remaining notes are on the crystal's structure and ground state.", "The gap of an oxide of Zn, Cd, In or tetravalent Sn in r²SCAN is often half the real one."], "caution": "Some of these results are doubtful; see the notes after them.", "values": {"refractive_index_at_long_wavelengths": 2.32, "electronic_permittivity": 5.37, "refractive_index_at_589_nm": 2.15, "refractive_index_at_589_nm_by_polarisation": {"across c": 2.11, "along c": 2.23}, "birefringence_at_long_wavelengths": 0.089, "birefringence_at_589_nm": 0.126, "abbe_number": null, "onset_of_direct_absorption_at_1_per_μm_eV": 1.11, "onset_above_band_gap_eV": 0.0, "onset_of_direct_absorption_at_10_per_μm_eV": 1.67, "direct_absorption_at_589_nm_per_μm": 13, "efficiency_of_an_ideal_solar_cell_0.5_μm_thick_by_direct_absorption_percent": 33.1}, "measured": ["Measured on CdO (Fm-3m): electronic permittivity 5.4.", "Measured on CdO (rock salt): refractive index 2.49.", "Measured on CdO (phase not stated): refractive index 2.49 (298 K, lithium line).", "Measured on CdO (phase not stated): refractive index 2.49 (lithium light).", "Measured on CdO (NaCl type, Fm-3m): refractive index 2.49 (average over various wavelengths).", "Measured on CdO (monteponite (halite type), Fm-3m): refractive index 2.49 (at 589 nm).", "Measured on CdO (Fm-3m): refractive index 2.49 (at 671 nm, lithium light)."], "structure": {"cell": {"a": 3.652, "c": 5.626}, "sites": [["Cd", "2b", "1/3", "2/3", 0], ["O", "2b", "1/3", "2/3", 0.3947]], "relaxed_in": "r²SCAN", "starting_structure": "a calculated one from the Open Quantum Materials Database"}, "ground_state": {"method": "r²SCAN", "program": "dft", "energy_above_hull_meV_per_atom": 78, "magnetic_order": "none"}, "notes_on_the_results": {"notes": ["Every transition is moved up by 0.93 eV, which makes the least direct gap 1.11 eV, as in HSE06. That is also its band gap.", "The transition across r²SCAN's least direct gap, at Γ, is allowed: its Kane energy 2|p|²/m is 2.81 eV, as a mean over polarisations (4.2 across c and 0.00 along c). That is summed over the 2 transitions within about 0.03 eV of the lowest.", "Some polarisation reaches 1 per μm at 1.11 eV, and at 1.27 eV all of them do, a spread of 0.16 eV. By axis, it is first reached at 1.11 eV across c and 1.27 eV along c.", "Up to 8 eV, the mean ε₂, smoothed, has peaks of 2.8 at 1.6 eV and 2.5 at 6.7 eV.", "Light of 589 nm lies above the direct gap, so the index there is the real part of a complex one, which we haven't tested and which can change fast with the wavelength. The mean index doesn't rise from 656 nm to 486, where it is 2.23 and 2.03, so it has no Abbe number.", "Sunlight (AM1.5G) offers 43.9 mA/cm² above the band gap of 1.11 eV, of which a film 500 nm thick on a mirror, with no reflection at its front, absorbs 43.7. With only the radiative loss of a perfect absorber with that gap, a film's efficiency would be 33.1%. That is as uncertain as the absorption near the edge.", "The shift exceeds the gap that it corrects, so the strength of the absorption near the edge is uncertain.", "The remaining notes are on the crystal's structure and ground state.", "The crystal's relaxation began in space group Cmc2_1 with 4 atoms in the primitive cell, and ended within 0.03 Å of the higher symmetry of space group P6_3mc.", "Started from a learned potential's guess instead, DFT relaxes the crystal into another form, with space group P6_3/mmc and 15.32 Å³ per atom, which is 30 meV per atom lower.", "The crystal lies 78 meV per atom above another structure of this formula, a measured one (COD 9006671) in space group Fm-3m."]}, "run_times": {"this_property": ["HSE06 single point (4 atoms, 256 k-points): 14 s on 16 vCPUs (AMD EPYC).", "r²SCAN single point with independent-particle optics, 2 runs (4 atoms, 480 k-points): 9 s (1 k-point for the optics, 6 empty bands) and 6.5 min (15 empty bands) on 4 vCPUs (AMD EPYC).", "Together these used 30 vCPU-minutes."]}}